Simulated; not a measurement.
{"formula": "BaCdSb2", "space_group": "I4/mmm", "property": "plasma frequency and Fermi velocity", "method": {"name": "r²SCAN+rVV10", "program": "The DFT code and BoltzTraP2 26.3.1", "known_error": "In our tests on 28 metals, its plasma frequencies missed the measured ones by 13% in the median and were mostly too high, most of all in the magnets Fe and FeSn, at 1.7 and 2.6 times the measured."}, "notes": ["The remaining notes are on the crystal's structure and ground state.", "A real form can lie above another if it is made at high pressure or temperature. DFT can also misrank two forms, as r²SCAN puts rutile above anatase, and hcp Co above bcc."], "caution": "Some of these results are doubtful; see the notes after them.", "structure": {"cell": {"a": 4.553, "c": 24.508}, "sites": [["Ba", "4e", 0, 0, 0.1122], ["Cd", "4d", 0, 0.5, 0.25], ["Sb", "4c", 0, 0.5, 0], ["Sb", "4e", 0, 0, 0.3251]], "relaxed_in": "r²SCAN+rVV10", "starting_structure": "a calculated one from the Materials Project"}, "values": {"plasma_frequency_eV": null, "rms_fermi_velocity_1e5_m_per_s": null, "resistivity_times_mean_free_path_1e-16_ohm_m2": null}, "ground_state": {"method": "r²SCAN+rVV10", "program": "dft", "energy_above_hull_meV_per_atom": 16, "magnetic_order": "none"}, "notes_on_the_results": {"notes": ["The sums over the Fermi surface are at 300 K, without spin–orbit coupling. The plasma frequency is Drude's, unscreened. All electrons are taken to have one mean free path λ, which isn't calculated. Correlations that make electrons heavier are left out. The figures below failed a check, so they are only a guide, and aren't given as values.", "The plasma frequency is 3.76 eV in the ab plane and 0.47 along c, with a root mean square of 3.08. The root-mean-square velocity is 8.37 × 10⁵ m/s. On their own k-mesh, these sums have 0.16 states per eV and atom at the Fermi level.", "The resistivity times λ is 40.2 × 10⁻¹⁶ Ω m² in the ab plane and 534 along c, with a harmonic mean of 58.2.", "These figures aren't settled: between the two densest k-meshes that were used, the lowest, the middle and the highest plasma frequency differ by 0.14, 0.51 and 0.51 eV, and their root mean square by 14%.", "A check of the slopes at some points suggests that the interpolation makes the plasma frequency about 4% too low.", "The remaining notes are on the crystal's structure and ground state.", "The crystal lies 16 meV per atom above another structure of this formula, one from our own calculations in space group Imm2."]}, "run_times": {"this_property": ["r²SCAN+rVV10 single point with band energies (8 atoms, 243 k-points, bands at 40 k-points): 18 s on 4 vCPUs (AMD EPYC).", "r²SCAN+rVV10 single point with band energies, 16 runs (8 atoms, 243 k-points): from 9 s (bands at 87 k-points) to 89 s (bands at 2,518 k-points) on 16 vCPUs (AMD EPYC), summing to 9.3 min.", "BoltzTraP2, band interpolation and Boltzmann transport, 5 runs (8 atoms, 4 bands): from 4 s (40 irreducible k-points) to 17 s (1,380 irreducible k-points) on 4 vCPUs (Intel Xeon), summing to 39 s.", "BoltzTraP2, band interpolation and Boltzmann transport, 2 runs (8 atoms, 4 bands): 79 s (3,675 irreducible k-points) and 7.2 min (10,074 irreducible k-points) on 32 vCPUs (AMD EPYC).", "Together these used 7.1 vCPU-hours."]}}